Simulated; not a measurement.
{"material": "amorphous SiO₂/largely crystalline HfO₂ with an oxide layer of Lu", "family": "dipole layers between amorphous silica and largely crystalline hafnia", "design": {"dopant": "Lu", "codopant": null, "share": 50}, "added_cations_1e14_per_cm2": {"Lu": 7.26}, "method": "Learned potentials made this structure. NEP89 quenched the two films, and PET-MAD relaxed them, and then, with every mass set to 25 u, melted the middle of the stack at 5000 K, held it at 3200 K for 4.5 ps, cooled it to 1400 K in 9 ps and then to 100 K, and relaxed it. r²SCAN at 500 eV (PAW, Γ point, dipole correction) then relaxed it for up to 12 steps, towards 0.12 eV/Å. Atoms tagged 0 stayed where the potentials put them, and those tagged 2 moved as one body. The undoped stacks' and crystalline oxides' values were calculated beforehand in the DFT code, with the same PAW files. A threshold shift is the vacuum step of a blank, which is the same stack with a layer of HfO₂, less this stack's.", "check_against_measurements": "This method missed its check: for six elements, differences between mean shifts were 0.32 V off, where 0.25 was allowed and predicting no change gives 0.44. That supports a large change's direction, and not its size. The other quantities are unchecked. No measured shift was compared for Lu.", "limits": "There is no silicon channel, gate metal or fixed charge, and the layer was put at the interface by hand. The potentials have no explicit long-range electrostatics. PET-MAD's energies favour large dipoles more than r²SCAN's do, so it probably exaggerates differences between layers. The slab's free faces can set its gap. The melt's height is fixed by an assumed volume for each oxide, which the added thickness mostly repeats.", "note": "This is one small glass. Its step scatters from glass to glass by 0.6 to 1.2 V, depending on the layer, so only the mean of many is a prediction. A state's shares are as the DFT code divides it among the atoms, and another division would give other shares.", "zero_of_the_shifts": "The blank only adds HfO₂ to HfO₂, which should shift nothing, yet its vacuum step lies 0.26 ± 0.05 V from that of the stack with no layer, for an unknown cause. So the zero of these shifts is unsure by about that much, and those from the blank were mostly more negative than the measured ones. This layer's mean shift is negative from the blank and positive from the stack with no layer, so the calculation doesn't show which way it moves a threshold.", "threshold_shift_of_all_cells_V": {"mean": -0.252, "standard_error": 0.076, "cells": 128, "mean_from_the_stack_with_no_layer": 0.013}, "r2SCAN": {"vacuum_step_hafnia_less_silica_eV": -2.145, "slab_gap_eV": 3.576, "highest_filled_state_shares": {"Si": 0.02, "O": 0.91, "Hf": 0.0, "Lu": 0.07}, "lowest_empty_state_shares": {"Si": 0.0, "O": 0.37, "Hf": 0.62, "Lu": 0.01}, "threshold_shift_V": -0.257, "largest_force_left_eV_per_angstrom": 0.096, "dopants": {"Lu": {"effective_coordination_number": 4.97, "oxygen_bond_angstrom": 2.192, "share_of_its_oxygens_on_Si": 0.61, "share_of_its_oxygens_on_Hf": 0.52}}, "Si_O_Si_bridges": 39, "oxygens_on_one_Si": 18, "O_O_bonds": 0}, "structure_from_the_learned_potentials": {"cell_angstrom": [10.5, 10.5, 29.0], "elements": "Si O O O O O Si Si Si O O Si O O O O Si O Si O O Si Si O O O Si O O Si O O Si Si O Si O Si O O Si Si Si O O O O O Si O O O O O O O O O Si O O O Si O Si O Si O O O Si O Hf Hf Hf O O O O O O O O O O O O Hf Hf Hf O O Hf Hf Hf O Hf Hf O Hf Hf O O O O O Hf O O O Hf Hf O Hf O O O Hf O Hf O O O O O O O O Hf O O O O O O Hf Hf Hf O Hf O O O O O Lu O Lu O Lu O O Lu O Lu O O O O Lu Lu O O Lu", "tags": "11100010111010010101100000010100011110001100100101010010101101101001010122221122211221111112112221212121112211112111221221111222221221212221112211111111111111111111", "positions_angstrom": [[9.199, 5.706, 11.449], [9.156, 5.367, 9.83], [9.742, 7.202, 11.827], [1.648, 9.165, 5.596], [3.771, 7.743, 5.218], [7.476, 1.032, 5.859], [4.943, 2.946, 12.604], [8.667, 5.42, 8.272], [6.688, 5.532, 15.597], [8.936, 8.364, 14.243], [7.737, 5.445, 12.055], [5.131, 8.196, 6.005], [9.594, 2.727, 14.492], [7.151, 5.95, 8.152], [3.136, 3.356, 7.161], [10.096, 4.536, 12.265], [9.757, 3.975, 6.25], [8.77, 1.279, 12.004], [4.71, 3.02, 7.133], [4.15, 1.649, 13.03], [2.561, 3.637, 9.5], [0.182, 9.459, 6.212], [2.316, 7.725, 5.914], [6.136, 0.165, 7.881], [9.752, 8.157, 5.874], [8.655, 4.036, 7.438], [6.038, 0.501, 6.321], [10.444, 9.666, 12.512], [9.465, 2.635, 5.444], [4.035, 8.499, 10.992], [4.958, 1.707, 6.195], [1.26, 6.576, 5.495], [10.224, 6.617, 6.059], [3.5, 9.115, 15.411], [4.148, 2.003, 17.594], [7.159, 1.045, 11.92], [7.504, 4.254, 15.066], [5.891, 5.716, 7.163], [1.317, 1.88, 8.463], [0.708, 3.971, 6.967], [5.474, 0.234, 9.446], [3.938, 2.744, 9.822], [0.189, 0.71, 8.621], [9.818, 6.382, 7.631], [6.538, 9.722, 15.742], [0.458, 9.828, 7.788], [9.933, 0.17, 5.496], [5.17, 9.297, 10.092], [9.016, 1.282, 6.212], [3.371, 7.528, 15.196], [6.062, 6.858, 5.989], [10.413, 0.414, 10.167], [9.345, 1.273, 7.833], [4.539, 5.926, 8.055], [3.385, 7.524, 9.848], [2.402, 7.455, 7.524], [4.064, 1.083, 9.879], [9.585, 5.311, 5.321], [10.258, 0.586, 11.765], [6.567, 2.532, 12.384], [4.741, 8.423, 7.576], [4.685, 7.526, 12.069], [10.069, 8.156, 13.129], [5.104, 2.772, 8.677], [5.884, 0.113, 14.538], [5.697, 9.625, 5.498], [1.774, 3.389, 8.032], [0.919, 1.546, 12.391], [5.662, 4.224, 6.563], [2.307, 5.053, 14.114], [3.788, 7.325, 8.331], [4.472, 9.814, 14.256], [4.358, 4.461, 23.342], [7.858, 9.714, 23.36], [6.107, 1.797, 22.246], [7.858, 0.682, 21.968], [9.468, 9.795, 19.761], [4.718, 10.282, 19.212], [6.109, 8.42, 23.73], [4.358, 3.208, 21.758], [7.861, 8.463, 21.775], [6.117, 6.568, 14.57], [2.116, 9.928, 15.148], [6.105, 5.609, 23.775], [6.104, 0.363, 23.782], [1.056, 10.049, 18.285], [6.136, 1.944, 20.207], [6.136, 5.845, 18.358], [4.41, 8.446, 19.673], [8.091, 8.356, 19.641], [6.171, 7.387, 20.046], [4.358, 0.681, 21.96], [9.497, 5.62, 17.744], [1.075, 3.214, 19.638], [4.357, 9.716, 23.357], [0.857, 0.682, 21.961], [0.857, 4.463, 23.348], [7.664, 3.194, 19.449], [4.36, 8.461, 21.774], [5.804, 0.272, 17.519], [7.856, 4.461, 23.346], [9.334, 7.82, 17.945], [2.607, 0.366, 23.778], [7.006, 9.246, 18.197], [3.996, 9.739, 16.83], [0.592, 5.041, 18.894], [2.609, 7.051, 22.255], [9.604, 3.169, 23.721], [9.571, 2.231, 19.973], [0.86, 2.117, 17.982], [4.327, 2.616, 19.558], [2.578, 5.882, 18.398], [9.61, 8.422, 23.731], [9.896, 0.744, 18.416], [2.276, 2.241, 15.181], [0.861, 7.547, 13.901], [7.858, 5.937, 21.962], [9.607, 1.8, 22.25], [4.437, 3.483, 11.168], [9.609, 7.052, 22.256], [2.609, 5.61, 23.775], [9.173, 0.337, 16.641], [10.299, 5.558, 15.953], [9.686, 7.181, 20.207], [2.543, 1.83, 20.156], [2.609, 3.17, 23.713], [0.853, 3.209, 21.764], [9.608, 0.365, 23.782], [2.608, 1.798, 22.244], [7.857, 3.21, 21.76], [8.828, 3.633, 17.676], [9.607, 5.61, 23.776], [0.859, 5.934, 21.962], [4.381, 6.924, 18.283], [0.858, 8.46, 21.774], [0.622, 8.329, 19.231], [0.857, 9.716, 23.356], [6.108, 7.052, 22.254], [6.106, 3.168, 23.715], [1.506, 6.388, 15.361], [5.702, 4.134, 19.172], [7.921, 5.34, 19.207], [4.359, 5.934, 21.957], [2.608, 8.422, 23.728], [1.348, 7.273, 17.582], [8.211, 2.385, 16.067], [5.879, 1.513, 15.418], [2.569, 0.284, 13.139], [2.945, 4.205, 19.47], [0.906, 3.343, 13.692], [6.71, 0.083, 13.14], [2.516, 7.574, 19.974], [3.913, 3.502, 15.673], [4.863, 4.102, 13.722], [2.3, 0.858, 16.859], [7.529, 6.371, 16.786], [2.737, 5.048, 16.67], [6.696, 0.782, 10.418], [5.54, 4.885, 16.606], [8.233, 3.774, 13.14], [4.342, 6.276, 13.577], [7.251, 1.673, 18.008], [2.949, 9.469, 11.65], [8.375, 8.765, 16.167]]}, "structure_after_r2SCAN": {"cell_angstrom": [10.5, 10.5, 29.0], "elements": "Si O O O O O Si Si Si O O Si O O O O Si O Si O O Si Si O O O Si O O Si O O Si Si O Si O Si O O Si Si Si O O O O O Si O O O O O O O O O Si O O O Si O Si O Si O O O Si O Hf Hf Hf O O O O O O O O O O O O Hf Hf Hf O O Hf Hf Hf O Hf Hf O Hf Hf O O O O O Hf O O O Hf Hf O Hf O O O Hf O Hf O O O O O O O O Hf O O O O O O Hf Hf Hf O Hf O O O O O Lu O Lu O Lu O O Lu O Lu O O O O Lu Lu O O Lu", "tags": "11100010111010010101100000010100011110001100100101010010101101101001010122221122211221111112112221212121112211112111221221111222221221212221112211111111111111111111", "positions_angstrom": [[9.275, 5.602, 11.408], [9.196, 5.276, 9.8], [9.834, 7.098, 11.731], [1.648, 9.165, 5.596], [3.771, 7.743, 5.218], [7.476, 1.032, 5.859], [4.962, 2.801, 12.57], [8.667, 5.42, 8.272], [6.684, 5.303, 15.434], [8.939, 8.166, 14.106], [7.818, 5.334, 12.024], [5.131, 8.196, 6.005], [9.587, 2.522, 14.402], [7.151, 5.95, 8.152], [3.136, 3.356, 7.161], [10.176, 4.424, 12.206], [9.757, 3.975, 6.25], [8.772, 1.156, 11.988], [4.71, 3.02, 7.133], [4.176, 1.515, 13.026], [2.568, 3.629, 9.497], [0.182, 9.459, 6.212], [2.316, 7.725, 5.914], [6.136, 0.165, 7.881], [9.752, 8.157, 5.874], [8.655, 4.036, 7.438], [6.038, 0.501, 6.321], [10.482, 9.564, 12.488], [9.465, 2.635, 5.444], [4.034, 8.472, 10.988], [4.958, 1.707, 6.195], [1.26, 6.576, 5.495], [10.224, 6.617, 6.059], [3.514, 8.906, 15.36], [4.157, 1.758, 17.476], [7.167, 0.909, 11.862], [7.508, 4.03, 14.913], [5.891, 5.716, 7.163], [1.317, 1.88, 8.463], [0.708, 3.971, 6.967], [5.463, 0.192, 9.42], [3.926, 2.706, 9.798], [0.189, 0.71, 8.621], [9.818, 6.382, 7.631], [6.534, 9.49, 15.613], [0.458, 9.828, 7.788], [9.933, 0.17, 5.496], [5.175, 9.266, 10.096], [9.016, 1.282, 6.212], [3.418, 7.324, 15.116], [6.062, 6.858, 5.989], [10.42, 0.363, 10.155], [9.345, 1.273, 7.833], [4.539, 5.926, 8.055], [3.365, 7.519, 9.843], [2.402, 7.455, 7.524], [4.058, 1.047, 9.834], [9.585, 5.311, 5.321], [10.276, 0.488, 11.75], [6.572, 2.383, 12.344], [4.741, 8.423, 7.576], [4.696, 7.479, 12.042], [10.127, 8.025, 13.047], [5.104, 2.772, 8.677], [5.887, -0.078, 14.441], [5.697, 9.625, 5.498], [1.774, 3.389, 8.032], [0.922, 1.46, 12.37], [5.662, 4.224, 6.563], [2.369, 4.878, 14.036], [3.788, 7.325, 8.331], [4.442, 9.675, 14.216], [4.335, 4.206, 23.194], [7.835, 9.459, 23.213], [6.085, 1.542, 22.098], [7.835, 0.427, 21.82], [9.398, 9.54, 19.584], [4.785, 10.008, 19.133], [6.087, 8.164, 23.582], [4.336, 2.953, 21.61], [7.839, 8.208, 21.627], [6.137, 6.391, 14.449], [2.108, 9.692, 15.144], [6.083, 5.353, 23.627], [6.082, 0.108, 23.634], [0.994, 9.819, 18.147], [6.113, 1.708, 20.057], [6.133, 5.589, 18.2], [4.397, 8.172, 19.525], [8.085, 8.053, 19.497], [6.148, 7.112, 19.918], [4.335, 0.426, 21.812], [9.477, 5.333, 17.549], [1.037, 2.958, 19.491], [4.335, 9.46, 23.21], [0.835, 0.427, 21.813], [0.835, 4.208, 23.2], [7.65, 2.948, 19.314], [4.337, 8.206, 21.626], [5.856, -0.019, 17.441], [7.834, 4.206, 23.198], [9.353, 7.53, 17.795], [2.585, 0.11, 23.63], [6.988, 8.896, 18.025], [4.02, 9.484, 16.791], [0.56, 4.779, 18.727], [2.587, 6.796, 22.107], [9.582, 2.914, 23.573], [9.55, 1.99, 19.845], [0.788, 1.877, 17.84], [4.302, 2.388, 19.422], [2.549, 5.627, 18.291], [9.588, 8.166, 23.583], [9.793, 0.505, 18.252], [2.268, 2.001, 15.092], [0.898, 7.406, 13.845], [7.836, 5.682, 21.814], [9.584, 1.545, 22.102], [4.429, 3.394, 11.171], [9.587, 6.797, 22.108], [2.587, 5.355, 23.628], [9.174, 0.056, 16.449], [10.354, 5.281, 15.785], [9.689, 6.933, 20.072], [2.514, 1.567, 19.999], [2.586, 2.914, 23.565], [0.83, 2.954, 21.616], [9.586, 0.109, 23.634], [2.585, 1.543, 22.096], [7.835, 2.954, 21.613], [8.768, 3.385, 17.512], [9.585, 5.354, 23.628], [0.837, 5.679, 21.814], [4.368, 6.629, 18.171], [0.836, 8.205, 21.626], [0.598, 8.091, 19.052], [0.835, 9.461, 23.209], [6.086, 6.797, 22.106], [6.084, 2.912, 23.567], [1.546, 6.21, 15.275], [5.692, 3.868, 18.976], [7.916, 5.096, 19.071], [4.336, 5.679, 21.809], [2.585, 8.167, 23.58], [1.379, 7.044, 17.415], [8.17, 2.121, 15.897], [5.952, 1.313, 15.334], [2.538, 0.192, 13.192], [2.906, 3.956, 19.366], [0.905, 3.216, 13.696], [6.689, -0.098, 13.031], [2.488, 7.319, 19.837], [3.92, 3.286, 15.563], [4.915, 3.949, 13.69], [2.286, 0.638, 16.808], [7.544, 6.111, 16.633], [2.74, 4.792, 16.579], [6.718, 0.726, 10.354], [5.539, 4.653, 16.441], [8.29, 3.596, 13.002], [4.345, 6.119, 13.458], [7.396, 1.312, 17.944], [2.958, 9.441, 11.657], [8.36, 8.502, 16.029]]}, "run_times": ["melt and quench of 2 cells with the learned potential PET-MAD, 64 runs (164 atoms): 2,737 to 4,659 s each on 4 vCPUs (AMD EPYC, Intel Xeon).", "r²SCAN relaxation, 128 runs (164 atoms): 130 to 1,307 s each on 16 vCPUs (AMD EPYC, Intel Xeon).", "HSE06 single point, 4 runs (164 atoms): 473 to 563 s each on 16 vCPUs (AMD EPYC)."]}